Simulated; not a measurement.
{"formula": "KIrO3", "space_group": "Pn-3", "property": "Mössbauer parameters", "of": {"nucleus": "193Ir"}, "method": {"name": "r²SCAN", "program": "dft", "known_error": "These runs use the DFT code's usual PAW data, as the ground state did."}, "notes": ["The hyperfine field rests on the calculated magnetic order, leaves out its orbital and dipolar parts, which can be as large, and isn't given as a value. It has hardly been tested at this nucleus, and may be several times off.", "Spin–orbit coupling is left out, which can move the gradients at and beside Ir. In our tests it moved some heavy elements' by next to nothing, and Bi's in Bi₂Se₃ by over half.", "The gradients are those of the magnetic state, whose order, uneven filling of the orbitals or slight distortion can give a site a gradient or an asymmetry that the structure's symmetry forbids.", "The gradient at Ir depends on how its open d shell is filled, which spin–orbit coupling, left out here, can change. In our tests on four salts of Fe with nearly degenerate d orbitals, the splittings were mostly 1.6 to 3 times too large.", "A range runs over a site's atoms, which the magnetic state makes differ.", "The remaining notes are on the crystal's structure and ground state.", "Without a U, r²SCAN can turn an insulating oxide or halide with moments into a metal.", "The magnetic orders were compared without spin–orbit coupling, which is strong on Ir, and can change which is lowest.", "r²SCAN can give a metal moments that are too large, or that the real one lacks, and can choose the wrong order."], "caution": "The crystal's structure or ground state is in some doubt; see the notes after the results.", "structure": {"origin_choice": 2, "cell": {"a": 9.457}, "sites": [["K", "4b", 0, 0, 0], ["K", "8e", 0.4043, 0.4043, 0.4043], ["Ir", "12g", 0.0917, 0.75, 0.25], ["O", "12f", 0.6121, 0.25, 0.25], ["O", "24h", 0.0461, 0.0972, 0.7464]], "relaxed_in": "r²SCAN", "starting_structure": "a calculated one from the Materials Project"}, "values": {"sites": {"Ir": {"isomer_shift_mm_per_s": {"from": -0.1, "to": -0.01}, "quadrupole_splitting_mm_per_s": {"from": -3.38, "to": -2.67}, "Vzz_1e21_V_per_m2": {"from": -20.8, "to": -15.9}, "asymmetry": {"from": 0.53, "to": 0.75}, "Vzz_axis": "along ⟨100⟩", "contact_hyperfine_field_T": null}}}, "ground_state": {"method": "r²SCAN", "program": "dft", "energy_above_hull_meV_per_atom": 0, "magnetic_order": "antiferromagnetic"}, "notes_on_the_results": {"notes": ["The parameters are for atoms at rest. Velocities are for the γ ray of 73 keV. The splitting has the sign of eQVzz, for the ground level's tabulated quadrupole moment Q of +751 mb (Stone, IAEA, INDC(NDS)-0833, 2021).", "At Ir the calculation gives a contact hyperfine field of size 11.5 to 33.8 T.", "By Löwdin's projections in the DFT code, Ir's d orbitals hold 6.82 electrons, and dxy + dx²−y² − (dxz + dyz)/2 − dz² is −0.22, with z along the axis of Vzz. These counts move charge from anions to cations, so they compare only between sites with like neighbours, and to about 0.03 electron. A positive imbalance makes Vzz more positive, but uneven p orbitals, which aren't counted, often outweigh it.", "The isomer shift is against Ir metal, from the density at the nucleus by a straight line that is fitted to the measured shifts of 7 sites. So few sites make the known error itself unsure, and five of them are complex ions, which we calculated in salts of our own choice.", "The remaining notes are on the crystal's structure and ground state.", "An estimate puts this formula's other structure higher. It rests on a stored DFT result in the DFT code's r²SCAN.", "By the formula's charges, its Ir has four 5d electrons, and in an octahedron spin–orbit coupling usually leaves such an ion with no moment (J = 0). So the real crystal may well have no moments on Ir, and no order of them. In our tests K₂OsBr₆ and Ba₂YIrO₆ kept their moments even with the coupling, though both are really non-magnetic (Warzanowski et al., doi:10.1103/PhysRevB.108.125120, 2023; and Hammerath et al., arXiv:1707.06027, 2017)."]}, "run_times": {"this_property": ["r²SCAN single point with electric field gradients (120 atoms, 72 k-points, spin-polarised): 7.2 min on 60 vCPUs (Intel Xeon).", "r²SCAN single point with electric field gradients on a coarser k-mesh as a check (120 atoms, 36 k-points, spin-polarised): 7.3 min on 16 vCPUs (Intel Xeon).", "r²SCAN single point (120 atoms, 54 k-points, spin-polarised): 13 min on 32 vCPUs (Intel Xeon).", "Together these used 16 vCPU-hours."]}}